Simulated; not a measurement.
{"formula": "Ce2NCl3", "space_group": "Ibam", "property": "magnetic ground state among collinear orders", "method": {"name": "r²SCAN+U (U = 1 eV on Ce)", "program": "dft", "known_error": "On oxides and halides of Ce and uranium we have tested it on only two measured magnets, which are too few to give its error."}, "notes": ["The moments are spins alone, and a site's is that within a sphere whose radius is about 0.4 of its atom's shortest bond.", "The electrons with a U may settle in several states, and this is the lowest that a search found in this cell. The moment on Ce is the spin alone, without the orbital moment, which opposes the spin and is usually larger.", "In our tests on UO₂, CeO₂ and CeF₃, the gap in r²SCAN+U was about 1 to 3 eV too narrow (against the measured gaps in Chen and Kaltsoyannis, J. Phys. Chem. C 126, 11426, 2022; Lukens et al., Chemical Science, 2023; and Itoh et al., Journal of Luminescence, 2009)."], "caution": "Some of these results are doubtful; see the notes after them.", "structure": {"cell": {"a": 6.892, "b": 13.721, "c": 6.112}, "sites": [["Ce", "8j", 0.1756, 0.0935, 0], ["N", "4a", 0, 0, 0.25], ["Cl", "4b", 0.5, 0, 0.25], ["Cl", "8j", 0.1851, 0.8021, 0]], "relaxed_in": "r²SCAN+U (U = 1 eV on Ce)", "starting_structure": "a measured one from the Crystallography Open Database"}, "values": {"magnetic_order": "antiferromagnetic", "kind_of_order_is_decided_in_this_method": false, "net_moment_μB_per_formula_unit": 0.0, "site_moments_μB": {"Ce": [0.94, -0.94]}, "list_of_orders": [{"order": "spins opposed in none of the Ce–Ce pairs at 3.53 Å, all at 3.90 Å, none at 5.16 Å, all at 5.37 Å and none at 5.51 Å", "energy_meV_per_magnetic_atom": -0.6}, {"order": "the ground state's order (spins opposed in all of the Ce–Ce pairs at 3.53 Å, all at 3.90 Å, all at 5.16 Å, all at 5.37 Å and none at 5.51 Å)", "energy_meV_per_magnetic_atom": -0.6}, {"order": "spins opposed in all of the Ce–Ce pairs at 3.53 Å, all at 3.90 Å, none at 5.16 Å, half at 5.37 Å and half at 5.51 Å", "energy_meV_per_magnetic_atom": -0.6}, {"order": "spins opposed in all of the Ce–Ce pairs at 3.53 Å, all at 3.90 Å, all at 5.16 Å, none at 5.37 Å and all at 5.51 Å", "energy_meV_per_magnetic_atom": -0.6}, {"order": "parallel spins", "energy_meV_per_magnetic_atom": 0}]}, "ground_state": {"method": "r²SCAN+U", "program": "dft", "energy_above_hull_meV_per_atom": 0}, "notes_on_the_results": {"notes": ["By their coarse meshes of k-points, the list's energies can be several meV off.", "The lowest orders that were compared lie within 1 meV per magnetic atom of each other, so in this method the crystal would order only below about 10 K, if at all, unless other pairs of spins couple more strongly.", "The magnetic order is undecided, since the lowest states are too close to rank with confidence. One of them has a net moment of 1.0 μB per formula unit, and the values are for another. Spins are opposed in all of the Ce–Ce pairs at 3.53 Å and in all at 3.90 Å. The spins form alternating (100) layers, 1.0 to 2.4 Å apart.", "This is the lowest state found from 13 collinear starts. The list's distances and energies, per Ce, are from rougher runs with fewer k-points, on the structure relaxed from parallel spins. With the full k-points, and relaxed only where that promised a gain, this state lies 0.6 meV per Ce below parallel spins. Relaxing this order promised next to no gain, so its structure is the one to which the parallel start relaxed. The gap depends on the order: in r²SCAN+U and on the same k-points, another state, with a net moment of 1.0 μB per formula unit, has a gap that is 0.13 eV narrower. In the rougher runs, an opposed order at −0.6 meV per Ce has a gap in r²SCAN+U that is 0.18 eV wider than parallel spins'. The list leaves out further states, from −0.5 up."]}}